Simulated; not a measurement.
{"formula": "TiIrGa5", "space_group": "P4/mmm", "property": "optical response and colour of a metal", "method": {"name": "r²SCAN", "program": "dft", "known_error": "In our tests on 21 metals, its reflectance near 633 nm missed the measured one by 4 percentage points in the median, but by 19 to 28 in copper, TiN and AuAl₂, and in an earlier test by 38 in VN."}, "notes": ["The spectrum is that of independent particles, without local fields or spin–orbit coupling. The free electrons' damping isn't calculated, but taken as 0.1 eV. The transitions between bands are smeared by 0.1 eV, and their lifetimes, which would smooth peaks and dips, are left out.", "A reflectance is a flat surface's at normal incidence, and the colour is that of its mirror reflection in daylight. They and ε are means over polarisations. The film is free-standing and has that mean ε, and the sunlight is AM1.5G. The sphere is far smaller than the wavelength, and a value for a range is a mean over photon energy. The dip is the lowest clear local minimum from 390 to 750 nm, and its place is only rough.", "The lowest plasmon is taken as the first energy at which ε₁ rises through zero with an ε₂ under 2, or under 5 if that zero is sharp. The strongest peak of energy loss can lie far higher. Over 8 eV ε₁ often grazes zero, so the plasmon can be many eV wide, and another zero could have counted. Its energy hasn't been tested against measurement."], "values": {"unscreened_plasma_energy_of_free_electrons_eV": 5.21, "least_unscreened_plasma_energy_over_polarisations_eV": 4.04, "polarisation_of_plasmon_and_onset": "across c", "lowest_plasmon_eV": 15.3, "interband_onset_eV": null, "reflectance_percent": {"450 nm": 47, "550 nm": 51, "633 nm": 49, "650 nm": 49}, "permittivity_at_633_nm": {"ε1": 5.5, "ε2": 19}, "dip_in_reflectance": {"wavelength_nm": 410, "reflectance_percent": 47}, "interband_ε2": {"0.5 eV": 46, "0.75 eV": 31, "1 eV": 25, "1.25 eV": 21, "1.5 eV": 16, "2 eV": 19, "3 eV": 15, "5 eV": 11}, "colour_CIELAB": {"L*": 77, "a*": -2, "b*": 3, "C*": 4}, "sunlight_absorbed_by_an_opaque_piece_percent": 43, "daylight_through_a_10_nm_film_percent": 23, "width_of_hyperbolic_range_eV": 0.0, "absorption_of_a_small_sphere_in_water_um2_per_um3": {"400 to 700 nm": 14, "700 to 1350 nm": 6.4}, "mean_interband_ε2_from_800_to_2500_nm": 26}, "structure": {"cell": {"a": 4.171, "c": 6.502}, "sites": [["Ti", "1a", 0, 0, 0], ["Ir", "1b", 0, 0, 0.5], ["Ga", "1c", 0.5, 0.5, 0], ["Ga", "4i", 0, 0.5, 0.2852]], "relaxed_in": "r²SCAN", "starting_structure": "a calculated one from the Alexandria database"}, "ground_state": {"method": "r²SCAN", "program": "dft", "energy_above_hull_meV_per_atom": 43, "magnetic_order": "none"}, "notes_on_the_results": {"notes": ["The free electrons' plasma energy is 5.21 eV (5.7 across c and 4.0 along c). The plasmon is given for light polarised across c, where the crystal conducts best. That polarisation's ε₁ first rises through zero at 1.86 eV, but with an ε₂ of 15 that is too damped to count as a plasmon. The lowest zero that is sharp, or has little loss, is the plasmon at 15.30 eV.", "Up to 8 eV, the mean ε₂ of the transitions between bands has a local peak of 21 at 2.1 eV. For light polarised across c, the ε₂ of the transitions between bands is already over 1 at 0.3 eV, the lowest energy that is looked at, so no onset is given. A clear window, in which it stays under 1 just above the plasmon, is looked for only where the plasmon lies under 5 eV.", "At 633 nm, depending on the polarisation, it reflects 47% across c and 53% along c, a contrast of 6 points.", "The absorption of a small sphere of it in water has no strong, clear peak between 0.5 and 5 eV, but rises to 47 μm² per μm³ by 5 eV. The sphere's plasmon needs ε₁ near −3.5 and a small ε₂.", "From 2.53 eV to 3.63 eV, ε₁ is negative for one polarisation and positive for another, and that is the widest of several such stretches. But to count as hyperbolic it has to be larger in size than ε₂ in both, and no such range is 0.05 eV wide. Within that stretch it comes nearest at 3.32 eV, where ε is 3.7 + 16i across c and −2.6 + 14i along c."]}, "run_times": {"this_property": ["r²SCAN single point with independent-particle optics (7 atoms, 512 k-points, 93 bands, k·p interpolation between the k-points): 68 s on 4 vCPUs (AMD EPYC)."]}}